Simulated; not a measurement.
{"material": "amorphous B₂Ca₂O₅ on GaN", "family": "amorphous insulators on GaN and silicon carbide", "design": {"channel": "GaN", "host": "Ca", "guest": "B", "share": 0.5, "nitrogen": 0}, "what": "one periodic stack of amorphous B₂Ca₂O₅ and GaN(0001), with two interfaces", "formula": "Ca28Ga120B28H18N120O79", "method": "Quenched from the melt with the learned potential PET-MAD, and partly relaxed in r²SCAN with the channel's inner planes held. The barriers use this stack's line-up, HSE06 edges for the channel, and dielectric-dependent PBE0 edges for the vibrating glass. The channel is two mirrored halves, whose backs are capped with hydrogen and face each other across a gap.", "check_against_measurements": {"summary": "Barriers for holes were compared with 18 photoemission values from three groups, mostly of simple oxides on GaN. A change of insulator within one group's values was 0.63 eV off, against 1.03 eV for predicting no change, but among the metal oxides alone it was hardly better than predicting no change. Barriers for electrons failed the same check (1.6 eV off, no better than no change), and oxynitrides, the interface's own dipole and the other properties are unchecked.", "properties": {"barrier for holes": {"bar": "missed, with an error in a change of 0.63 eV, where 0.5 was allowed and predicting no change gives 1.03", "least_change_taken_as_resolved": "0.65 eV"}}, "failed": {"barrier for electrons": "an error in a change of 1.63 eV, against a bar of 0.50 and 1.60 for predicting no change"}}, "known_limit": "Against 12 measured cases on GaN and SiC, ten of this method's conduction edges were within about 0.8 eV, as often high as low. MgO's was about 3 eV too low, and that of an oxide of Al and Ti 1.5 eV too high. So a change in the barrier for electrons between insulators was no better than predicting none.", "caveats": ["By our own rule, a cell is partly crystallised if its cations' strongest Bragg peak is over half a perfect crystal's. Glassy ones have 0.15 to 0.4 of it, and some lie between.", "The hybrid's gaps of these glasses can miss those of real films by about 2 eV either way. Silica's is 9.9 eV against a measured 8.9 (Afanas'ev and Stesmans, 2000), and MgO's barriers on GaN are 2.3 eV for holes and 0.1 for electrons, against a measured 1.2 and 2.8 (Supardan and colleagues, 2019)."], "quench_ps": 14.1, "partly_crystallised": false, "strongest_bragg_peak_of_the_cations": 0.193, "barriers_ev": {"electrons": 3.345, "holes": 0.748}, "r2scan_gap_at_one_k_point_ev": 1.393, "largest_force_left_ev_angstrom": 0.103, "structure_from_learned_potential": {"lattice_angstrom": [[9.567, 5.524, 0.0], [-9.567, 5.524, 0.0], [0.0, 0.0, 49.482]], "sites_fractional": [["Ga", 0.9994, 0.5004, 0.5652], ["Ga", 0.1641, 0.8299, 0.5648], ["Ga", 0.004, 0.0112, 0.5661], ["Ga", 0.1708, 0.3366, 0.5672], ["Ga", 0.3307, 0.6649, 0.5683], ["Ga", 0.3344, 0.166, 0.5646], ["Ga", 0.5011, 0.5062, 0.5689], ["Ga", 0.6687, 0.8383, 0.5699], ["Ga", 0.5013, 0.999, 0.5643], ["Ga", 0.6602, 0.3308, 0.5659], ["Ga", 0.8311, 0.6682, 0.5657], ["Ga", 0.8336, 0.1758, 0.5713], ["N", 0.1655, 0.6656, 0.5528], ["N", 0.3307, 0.9964, 0.553], ["N", 0.1715, 0.1715, 0.5532], ["N", 0.3342, 0.5015, 0.5542], ["N", 0.5005, 0.8318, 0.5547], ["N", 0.4982, 0.3367, 0.5537], ["N", 0.6682, 0.673, 0.5546], ["N", 0.8344, 0.008, 0.5559], ["N", 0.6685, 0.1686, 0.5537], ["N", 0.8287, 0.4977, 0.5539], ["N", 0.9991, 0.8395, 0.5541], ["N", 0.0022, 0.3348, 0.555], ["Ga", 0.1673, 0.6663, 0.514], ["Ga", 0.3329, 0.9993, 0.5137], ["Ga", 0.1673, 0.1676, 0.5139], ["Ga", 0.3337, 0.5002, 0.515], ["Ga", 0.5002, 0.8321, 0.5149], ["Ga", 0.5002, 0.3348, 0.5144], ["Ga", 0.6663, 0.6677, 0.515], ["Ga", 0.8324, 0.0011, 0.5157], ["Ga", 0.6683, 0.1674, 0.5145], ["Ga", 0.8325, 0.4994, 0.5142], ["Ga", 0.9997, 0.8345, 0.5143], ["Ga", 0.9999, 0.3325, 0.5151], ["N", 0.0, 0.5, 0.5016], ["N", 0.1667, 0.8333, 0.5016], ["N", 0.0, 0.0, 0.5016], ["N", 0.1667, 0.3333, 0.5016], ["N", 0.3333, 0.6667, 0.5016], ["N", 0.3333, 0.1667, 0.5016], ["N", 0.5, 0.5, 0.5016], ["N", 0.6667, 0.8333, 0.5016], ["N", 0.5, 0.0, 0.5016], ["N", 0.6667, 0.3333, 0.5016], ["N", 0.8333, 0.6667, 0.5016], ["N", 0.8333, 0.1667, 0.5016], ["Ga", 0.0, 0.5, 0.4621], ["Ga", 0.1667, 0.8333, 0.4621], ["Ga", 0.0, 0.0, 0.4621], ["Ga", 0.1667, 0.3333, 0.4621], ["Ga", 0.3333, 0.6667, 0.4621], ["Ga", 0.3333, 0.1667, 0.4621], ["Ga", 0.5, 0.5, 0.4621], ["Ga", 0.6667, 0.8333, 0.4621], ["Ga", 0.5, 0.0, 0.4621], ["Ga", 0.6667, 0.3333, 0.4621], ["Ga", 0.8333, 0.6667, 0.4621], ["Ga", 0.8333, 0.1667, 0.4621], ["N", 0.1667, 0.6667, 0.4491], ["N", 0.3333, 1.0, 0.4491], ["N", 0.1667, 0.1667, 0.4491], ["N", 0.3333, 0.5, 0.4491], ["N", 0.5, 0.8333, 0.4491], ["N", 0.5, 0.3333, 0.4491], ["N", 0.6667, 0.6667, 0.4491], ["N", 0.8333, 1.0, 0.4491], ["N", 0.6667, 0.1667, 0.4491], ["N", 0.8333, 0.5, 0.4491], ["N", 0.0, 0.8333, 0.4491], ["N", 1.0, 0.3333, 0.4491], ["Ga", 0.1667, 0.6667, 0.4096], ["Ga", 0.3333, 1.0, 0.4096], ["Ga", 0.1667, 0.1667, 0.4096], ["Ga", 0.3333, 0.5, 0.4096], ["Ga", 0.5, 0.8333, 0.4096], ["Ga", 0.5, 0.3333, 0.4096], ["Ga", 0.6667, 0.6667, 0.4096], ["Ga", 0.8333, 1.0, 0.4096], ["Ga", 0.6667, 0.1667, 0.4096], ["Ga", 0.8333, 0.5, 0.4096], ["Ga", 0.0, 0.8333, 0.4096], ["Ga", 1.0, 0.3333, 0.4096], ["N", 0.0, 0.5, 0.3966], ["N", 0.1667, 0.8333, 0.3966], ["N", 0.0, 0.0, 0.3966], ["N", 0.1667, 0.3333, 0.3966], ["N", 0.3333, 0.6667, 0.3966], ["N", 0.3333, 0.1667, 0.3966], ["N", 0.5, 0.5, 0.3966], ["N", 0.6667, 0.8333, 0.3966], ["N", 0.5, 0.0, 0.3966], ["N", 0.6667, 0.3333, 0.3966], ["N", 0.8333, 0.6667, 0.3966], ["N", 0.8333, 0.1667, 0.3966], ["Ga", 0.0, 0.5, 0.3571], ["Ga", 0.1667, 0.8333, 0.3571], ["Ga", 0.0, 0.0, 0.3571], ["Ga", 0.1667, 0.3333, 0.3571], ["Ga", 0.3333, 0.6667, 0.3571], ["Ga", 0.3333, 0.1667, 0.3571], ["Ga", 0.5, 0.5, 0.3571], ["Ga", 0.6667, 0.8333, 0.3571], ["Ga", 0.5, 0.0, 0.3571], ["Ga", 0.6667, 0.3333, 0.3571], ["Ga", 0.8333, 0.6667, 0.3571], ["Ga", 0.8333, 0.1667, 0.3571], ["N", 0.1667, 0.6667, 0.3441], ["N", 0.3333, 1.0, 0.3441], ["N", 0.1667, 0.1667, 0.3441], ["N", 0.3333, 0.5, 0.3441], ["N", 0.5, 0.8333, 0.3441], ["N", 0.5, 0.3333, 0.3441], ["N", 0.6667, 0.6667, 0.3441], ["N", 0.8333, 1.0, 0.3441], ["N", 0.6667, 0.1667, 0.3441], ["N", 0.8333, 0.5, 0.3441], ["N", 0.0, 0.8333, 0.3441], ["N", 1.0, 0.3333, 0.3441], ["H", 0.3333, 1.0, 0.3235], ["H", 0.1667, 0.1667, 0.3235], ["H", 0.3333, 0.5, 0.3235], ["H", 0.5, 0.8333, 0.3235], ["H", 0.6667, 0.6667, 0.3235], ["H", 0.6667, 0.1667, 0.3235], ["H", 0.8333, 0.5, 0.3235], ["H", 0.0, 0.8333, 0.3235], ["H", 1.0, 0.3333, 0.3235], ["Ga", 0.9928, 0.4979, 0.0018], ["Ga", 0.1732, 0.8378, 0.9998], ["Ga", 0.9972, 0.9985, 0.0029], ["Ga", 0.1659, 0.3336, 0.0003], ["Ga", 0.3321, 0.6632, 0.0013], ["Ga", 0.3297, 0.1767, 0.0004], ["Ga", 0.5098, 0.5023, 0.9982], ["Ga", 0.6602, 0.8336, 0.0006], ["Ga", 0.4995, 0.0001, 0.0023], ["Ga", 0.6721, 0.335, 0.0001], ["Ga", 0.8307, 0.6684, 0.9996], ["Ga", 0.839, 0.1612, 0.9976], ["N", 0.1651, 0.6657, 0.0123], ["N", 0.3355, 0.0094, 0.0126], ["N", 0.1625, 0.1672, 0.0144], ["N", 0.3388, 0.499, 0.0119], ["N", 0.4937, 0.832, 0.015], ["N", 0.5043, 0.3339, 0.0127], ["N", 0.6668, 0.671, 0.013], ["N", 0.8281, 0.9958, 0.0138], ["N", 0.6717, 0.165, 0.0114], ["N", 0.8304, 0.5034, 0.0141], ["N", 0.0027, 0.8312, 0.0124], ["N", 0.9985, 0.3321, 0.0127], ["Ga", 0.1667, 0.6667, 0.0524], ["Ga", 0.3335, 0.0017, 0.0525], ["Ga", 0.1665, 0.167, 0.0532], ["Ga", 0.3349, 0.4998, 0.052], ["Ga", 0.4996, 0.833, 0.0535], ["Ga", 0.501, 0.3339, 0.0522], ["Ga", 0.6665, 0.6671, 0.0523], ["Ga", 0.8319, 0.9997, 0.0528], ["Ga", 0.6684, 0.1668, 0.0519], ["Ga", 0.8326, 0.5007, 0.0529], ["Ga", 0.0, 0.8322, 0.0523], ["Ga", 0.9995, 0.3322, 0.0523], ["N", 0.0, 0.5, 0.0654], ["N", 0.1667, 0.8333, 0.0654], ["N", 0.0, 0.0, 0.0654], ["N", 0.1667, 0.3333, 0.0654], ["N", 0.3333, 0.6667, 0.0654], ["N", 0.3333, 0.1667, 0.0654], ["N", 0.5, 0.5, 0.0654], ["N", 0.6667, 0.8333, 0.0654], ["N", 0.5, 0.0, 0.0654], ["N", 0.6667, 0.3333, 0.0654], ["N", 0.8333, 0.6667, 0.0654], ["N", 0.8333, 0.1667, 0.0654], ["Ga", 0.0, 0.5, 0.105], ["Ga", 0.1667, 0.8333, 0.105], ["Ga", 0.0, 0.0, 0.105], ["Ga", 0.1667, 0.3333, 0.105], ["Ga", 0.3333, 0.6667, 0.105], ["Ga", 0.3333, 0.1667, 0.105], ["Ga", 0.5, 0.5, 0.105], ["Ga", 0.6667, 0.8333, 0.105], ["Ga", 0.5, 0.0, 0.105], ["Ga", 0.6667, 0.3333, 0.105], ["Ga", 0.8333, 0.6667, 0.105], ["Ga", 0.8333, 0.1667, 0.105], ["N", 0.1667, 0.6667, 0.1179], ["N", 0.3333, 1.0, 0.1179], ["N", 0.1667, 0.1667, 0.1179], ["N", 0.3333, 0.5, 0.1179], ["N", 0.5, 0.8333, 0.1179], ["N", 0.5, 0.3333, 0.1179], ["N", 0.6667, 0.6667, 0.1179], ["N", 0.8333, 1.0, 0.1179], ["N", 0.6667, 0.1667, 0.1179], ["N", 0.8333, 0.5, 0.1179], ["N", 0.0, 0.8333, 0.1179], ["N", 1.0, 0.3333, 0.1179], ["Ga", 0.1667, 0.6667, 0.1575], ["Ga", 0.3333, 1.0, 0.1575], ["Ga", 0.1667, 0.1667, 0.1575], ["Ga", 0.3333, 0.5, 0.1575], ["Ga", 0.5, 0.8333, 0.1575], ["Ga", 0.5, 0.3333, 0.1575], ["Ga", 0.6667, 0.6667, 0.1575], ["Ga", 0.8333, 1.0, 0.1575], ["Ga", 0.6667, 0.1667, 0.1575], ["Ga", 0.8333, 0.5, 0.1575], ["Ga", 0.0, 0.8333, 0.1575], ["Ga", 1.0, 0.3333, 0.1575], ["N", 0.0, 0.5, 0.1704], ["N", 0.1667, 0.8333, 0.1704], ["N", 0.0, 0.0, 0.1704], ["N", 0.1667, 0.3333, 0.1704], ["N", 0.3333, 0.6667, 0.1704], ["N", 0.3333, 0.1667, 0.1704], ["N", 0.5, 0.5, 0.1704], ["N", 0.6667, 0.8333, 0.1704], ["N", 0.5, 0.0, 0.1704], ["N", 0.6667, 0.3333, 0.1704], ["N", 0.8333, 0.6667, 0.1704], ["N", 0.8333, 0.1667, 0.1704], ["Ga", 0.0, 0.5, 0.2099], ["Ga", 0.1667, 0.8333, 0.2099], ["Ga", 0.0, 0.0, 0.2099], ["Ga", 0.1667, 0.3333, 0.2099], ["Ga", 0.3333, 0.6667, 0.2099], ["Ga", 0.3333, 0.1667, 0.2099], ["Ga", 0.5, 0.5, 0.2099], ["Ga", 0.6667, 0.8333, 0.2099], ["Ga", 0.5, 0.0, 0.2099], ["Ga", 0.6667, 0.3333, 0.2099], ["Ga", 0.8333, 0.6667, 0.2099], ["Ga", 0.8333, 0.1667, 0.2099], ["N", 0.1667, 0.6667, 0.2229], ["N", 0.3333, 1.0, 0.2229], ["N", 0.1667, 0.1667, 0.2229], ["N", 0.3333, 0.5, 0.2229], ["N", 0.5, 0.8333, 0.2229], ["N", 0.5, 0.3333, 0.2229], ["N", 0.6667, 0.6667, 0.2229], ["N", 0.8333, 1.0, 0.2229], ["N", 0.6667, 0.1667, 0.2229], ["N", 0.8333, 0.5, 0.2229], ["N", 0.0, 0.8333, 0.2229], ["N", 1.0, 0.3333, 0.2229], ["H", 0.3333, 1.0, 0.2435], ["H", 0.1667, 0.1667, 0.2435], ["H", 0.3333, 0.5, 0.2435], ["H", 0.5, 0.8333, 0.2435], ["H", 0.6667, 0.6667, 0.2435], ["H", 0.6667, 0.1667, 0.2435], ["H", 0.8333, 0.5, 0.2435], ["H", 0.0, 0.8333, 0.2435], ["H", 1.0, 0.3333, 0.2435], ["O", 0.6713, 0.5329, 0.8059], ["O", 0.8525, 0.5796, 0.7519], ["O", 0.4657, 0.1565, 0.7923], ["O", 0.1338, 0.4008, 0.9079], ["B", 0.7361, 0.1061, 0.7215], ["O", 0.1965, 0.1817, 0.6407], ["Ca", 0.4677, 0.8375, 0.627], ["O", 0.9624, 0.4825, 0.9651], ["O", 0.929, 0.0368, 0.9238], ["Ca", 0.136, 0.9511, 0.6299], ["B", 0.1368, 0.7142, 0.8492], ["Ca", 0.9338, 0.658, 0.6918], ["O", 0.5114, 0.6883, 0.8131], ["O", 0.6055, 0.2778, 0.6036], ["B", 0.8575, 0.0417, 0.8185], ["Ca", 0.663, 0.8453, 0.7069], ["B", 0.1734, 0.4074, 0.7617], ["Ca", 0.1104, 0.4194, 0.8595], ["B", 0.3412, 0.9594, 0.952], ["O", 0.3101, 0.7311, 0.6649], ["O", 0.3222, 0.2381, 0.9654], ["O", 0.7053, 0.3382, 0.9632], ["B", 0.2351, 0.1048, 0.7385], ["O", 0.2834, 0.4129, 0.7746], ["O", 0.1684, 0.7405, 0.8225], ["B", 0.9891, 0.6592, 0.6039], ["O", 0.0735, 0.3874, 0.6735], ["B", 0.8276, 0.1756, 0.8607], ["O", 0.511, 0.5081, 0.841], ["O", 0.9206, 0.8635, 0.6493], ["Ca", 0.2169, 0.923, 0.7938], ["O", 0.9687, 0.7725, 0.7859], ["B", 0.7134, 0.567, 0.7499], ["O", 0.7199, 0.4672, 0.6941], ["O", 0.3687, 0.1311, 0.7307], ["O", 0.5636, 0.5048, 0.9626], ["O", 0.8249, 0.0204, 0.7923], ["Ca", 0.9605, 0.0018, 0.8775], ["O", 0.8634, 0.6573, 0.6033], ["O", 0.8565, 0.1656, 0.831], ["O", 0.0296, 0.523, 0.7074], ["B", 0.4757, 0.8203, 0.9624], ["Ca", 0.2939, 0.6516, 0.7971], ["O", 0.7399, 0.537, 0.8511], ["O", 0.3593, 0.1395, 0.6025], ["Ca", 0.4996, 0.2989, 0.9337], ["O", 0.6715, 0.2479, 0.7656], ["O", 0.9849, 0.5318, 0.6599], ["O", 0.3066, 0.8243, 0.7677], ["O", 0.0126, 0.8396, 0.8911], ["B", 0.6068, 0.2099, 0.7903], ["Ca", 0.6101, 0.2843, 0.7208], ["B", 0.6404, 0.5236, 0.8333], ["O", 0.3537, 0.6928, 0.9629], ["O", 0.1912, 0.0721, 0.7646], ["O", 0.0916, 0.7039, 0.9121], ["O", 0.8658, 0.3061, 0.8685], ["B", 0.4222, 0.7214, 0.6788], ["Ca", 0.8055, 0.3784, 0.6319], ["O", 0.989, 0.5329, 0.6031], ["O", 0.8556, 0.0073, 0.6743], ["O", 0.5203, 0.5195, 0.6047], ["O", 0.0333, 0.5829, 0.8568], ["Ca", 0.7331, 0.7777, 0.8034], ["B", 0.4885, 0.1453, 0.6037], ["B", 0.8219, 0.2567, 0.8136], ["B", 0.6916, 0.5708, 0.9485], ["B", 0.0281, 0.4776, 0.6815], ["O", 0.1756, 0.3426, 0.9631], ["O", 0.5919, 0.4599, 0.7459], ["B", 0.6287, 0.4135, 0.6735], ["O", 0.1467, 0.1055, 0.7184], ["O", 0.6758, 0.8551, 0.6069], ["O", 0.8064, 0.245, 0.7148], ["O", 0.8856, 0.9599, 0.8338], ["O", 0.5, 0.2894, 0.6758], ["B", 0.2499, 0.2896, 0.9511], ["O", 0.8703, 0.136, 0.9612], ["O", 0.8432, 0.2105, 0.6077], ["O", 0.3076, 0.5337, 0.8373], ["O", 0.9849, 0.995, 0.9663], ["O", 0.3049, 0.9386, 0.6541], ["B", 0.1787, 0.3065, 0.9034], ["B", 0.102, 0.7881, 0.8908], ["B", 0.9248, 0.0551, 0.9505], ["O", 0.3147, 0.6605, 0.6043], ["O", 0.497, 0.0269, 0.6021], ["O", 0.8102, 0.0421, 0.7301], ["B", 0.8771, 0.8934, 0.6737], ["O", 0.0469, 0.0666, 0.6035], ["Ca", 0.1578, 0.5118, 0.6331], ["O", 0.155, 0.524, 0.7622], ["Ca", 0.4469, 0.3603, 0.7828], ["O", 0.6813, 0.2059, 0.813], ["O", 0.2077, 0.8705, 0.9626], ["Ca", 0.8832, 0.2133, 0.9126], ["O", 0.379, 0.0588, 0.9345], ["O", 0.6935, 0.5292, 0.9231], ["O", 0.665, 0.4738, 0.6481], ["O", 0.0675, 0.292, 0.7483], ["O", 0.8494, 0.3879, 0.9244], ["O", 0.9227, 0.3737, 0.8033], ["O", 0.5938, 0.026, 0.7179], ["Ca", 0.9015, 0.5606, 0.8179], ["Ca", 0.6888, 0.679, 0.6316], ["Ca", 0.0044, 0.2077, 0.7031], ["O", 0.5315, 0.742, 0.6626], ["Ca", 0.9195, 0.3859, 0.7515], ["O", 0.7608, 0.7099, 0.7581], ["B", 0.1443, 0.1939, 0.6167], ["O", 0.1136, 0.7829, 0.6017], ["O", 0.7907, 0.0661, 0.8764], ["O", 0.4578, 0.9414, 0.9641], ["B", 0.4427, 0.5784, 0.8307], ["Ca", 0.4409, 0.3395, 0.6313], ["O", 0.1802, 0.3212, 0.6053], ["O", 0.8395, 0.803, 0.6948], ["Ca", 0.147, 0.5652, 0.9351], ["O", 0.2657, 0.2906, 0.9232], ["B", 0.2669, 0.8321, 0.6721], ["B", 0.8363, 0.4036, 0.9509], ["Ca", 0.0073, 0.8419, 0.9368], ["Ca", 0.4695, 0.021, 0.7536], ["O", 0.8155, 0.6689, 0.962], ["B", 0.8826, 0.7035, 0.7664], ["O", 0.1969, 0.8248, 0.6949], ["O", 0.4189, 0.7077, 0.7056], ["Ca", 0.2331, 0.6877, 0.7292], ["O", 0.1932, 0.8174, 0.8689], ["O", 0.1362, 0.2292, 0.8809], ["Ca", 0.2957, 0.0917, 0.6875], ["Ca", 0.8463, 0.5198, 0.8886], ["Ca", 0.9828, 0.0687, 0.759], ["Ca", 0.8531, 0.0353, 0.6292], ["O", 0.6053, 0.8403, 0.9652]]}, "structure_after_r2scan": {"lattice_angstrom": [[9.567, 5.524, 0.0], [-9.567, 5.524, 0.0], [0.0, 0.0, 49.482]], "sites_fractional": [["Ga", 0.0001, 0.4987, 0.5652], ["Ga", 0.1637, 0.8281, 0.565], ["Ga", 0.004, 0.0083, 0.5661], ["Ga", 0.1707, 0.3343, 0.5669], ["Ga", 0.3307, 0.6631, 0.5683], ["Ga", 0.3347, 0.1641, 0.5649], ["Ga", 0.5004, 0.5027, 0.5695], ["Ga", 0.6692, 0.8358, 0.57], ["Ga", 0.5015, 0.9966, 0.5644], ["Ga", 0.6604, 0.3286, 0.5659], ["Ga", 0.8308, 0.6653, 0.5659], ["Ga", 0.8337, 0.1726, 0.5713], ["N", 0.1656, 0.6644, 0.5528], ["N", 0.3309, 0.9947, 0.5531], ["N", 0.172, 0.1693, 0.5532], ["N", 0.3346, 0.4996, 0.5543], ["N", 0.501, 0.8302, 0.5547], ["N", 0.4983, 0.3341, 0.5537], ["N", 0.6676, 0.6696, 0.5548], ["N", 0.8349, 0.0057, 0.5557], ["N", 0.6685, 0.1664, 0.5537], ["N", 0.8291, 0.4955, 0.5538], ["N", 0.9985, 0.8368, 0.554], ["N", 0.002, 0.333, 0.5549], ["Ga", 0.1674, 0.6662, 0.514], ["Ga", 0.3329, 0.9991, 0.5138], ["Ga", 0.1674, 0.1674, 0.514], ["Ga", 0.3339, 0.5001, 0.5151], ["Ga", 0.5003, 0.832, 0.515], ["Ga", 0.5001, 0.3347, 0.5145], ["Ga", 0.6662, 0.6673, 0.5153], ["Ga", 0.8325, 0.0009, 0.5158], ["Ga", 0.6683, 0.1671, 0.5146], ["Ga", 0.8324, 0.4991, 0.5143], ["Ga", 0.9995, 0.8341, 0.5144], ["Ga", 0.9998, 0.3323, 0.5151], ["N", 0.0, 0.5, 0.5016], ["N", 0.1667, 0.8333, 0.5016], ["N", 0.0, 0.0, 0.5016], ["N", 0.1667, 0.3333, 0.5016], ["N", 0.3333, 0.6667, 0.5016], ["N", 0.3333, 0.1667, 0.5016], ["N", 0.5, 0.5, 0.5016], ["N", 0.6667, 0.8333, 0.5016], ["N", 0.5, 0.0, 0.5016], ["N", 0.6667, 0.3333, 0.5016], ["N", 0.8333, 0.6667, 0.5016], ["N", 0.8333, 0.1667, 0.5016], ["Ga", 0.0, 0.5, 0.4621], ["Ga", 0.1667, 0.8333, 0.4621], ["Ga", 0.0, 0.0, 0.4621], ["Ga", 0.1667, 0.3333, 0.4621], ["Ga", 0.3333, 0.6667, 0.4621], ["Ga", 0.3333, 0.1667, 0.4621], ["Ga", 0.5, 0.5, 0.4621], ["Ga", 0.6667, 0.8333, 0.4621], ["Ga", 0.5, 0.0, 0.4621], ["Ga", 0.6667, 0.3333, 0.4621], ["Ga", 0.8333, 0.6667, 0.4621], ["Ga", 0.8333, 0.1667, 0.4621], ["N", 0.1667, 0.6667, 0.4491], ["N", 0.3333, 1.0, 0.4491], ["N", 0.1667, 0.1667, 0.4491], ["N", 0.3333, 0.5, 0.4491], ["N", 0.5, 0.8333, 0.4491], ["N", 0.5, 0.3333, 0.4491], ["N", 0.6667, 0.6667, 0.4491], ["N", 0.8333, 1.0, 0.4491], ["N", 0.6667, 0.1667, 0.4491], ["N", 0.8333, 0.5, 0.4491], ["N", 0.0, 0.8333, 0.4491], ["N", 1.0, 0.3333, 0.4491], ["Ga", 0.1667, 0.6667, 0.4096], ["Ga", 0.3333, 1.0, 0.4096], ["Ga", 0.1667, 0.1667, 0.4096], ["Ga", 0.3333, 0.5, 0.4096], ["Ga", 0.5, 0.8333, 0.4096], ["Ga", 0.5, 0.3333, 0.4096], ["Ga", 0.6667, 0.6667, 0.4096], ["Ga", 0.8333, 1.0, 0.4096], ["Ga", 0.6667, 0.1667, 0.4096], ["Ga", 0.8333, 0.5, 0.4096], ["Ga", 0.0, 0.8333, 0.4096], ["Ga", 1.0, 0.3333, 0.4096], ["N", 0.0, 0.5, 0.3966], ["N", 0.1667, 0.8333, 0.3966], ["N", 0.0, 0.0, 0.3966], ["N", 0.1667, 0.3333, 0.3966], ["N", 0.3333, 0.6667, 0.3966], ["N", 0.3333, 0.1667, 0.3966], ["N", 0.5, 0.5, 0.3966], ["N", 0.6667, 0.8333, 0.3966], ["N", 0.5, 0.0, 0.3966], ["N", 0.6667, 0.3333, 0.3966], ["N", 0.8333, 0.6667, 0.3966], ["N", 0.8333, 0.1667, 0.3966], ["Ga", 0.0, 0.5, 0.3571], ["Ga", 0.1667, 0.8333, 0.3571], ["Ga", 0.0, 0.0, 0.3571], ["Ga", 0.1667, 0.3333, 0.3571], ["Ga", 0.3333, 0.6667, 0.3571], ["Ga", 0.3333, 0.1667, 0.3571], ["Ga", 0.5, 0.5, 0.3571], ["Ga", 0.6667, 0.8333, 0.3571], ["Ga", 0.5, 0.0, 0.3571], ["Ga", 0.6667, 0.3333, 0.3571], ["Ga", 0.8333, 0.6667, 0.3571], ["Ga", 0.8333, 0.1667, 0.3571], ["N", 0.1667, 0.6667, 0.3441], ["N", 0.3333, 1.0, 0.3441], ["N", 0.1667, 0.1667, 0.3441], ["N", 0.3333, 0.5, 0.3441], ["N", 0.5, 0.8333, 0.3441], ["N", 0.5, 0.3333, 0.3441], ["N", 0.6667, 0.6667, 0.3441], ["N", 0.8333, 1.0, 0.3441], ["N", 0.6667, 0.1667, 0.3441], ["N", 0.8333, 0.5, 0.3441], ["N", 0.0, 0.8333, 0.3441], ["N", 1.0, 0.3333, 0.3441], ["H", 0.3333, 1.0, 0.3235], ["H", 0.1667, 0.1667, 0.3235], ["H", 0.3333, 0.5, 0.3235], ["H", 0.5, 0.8333, 0.3235], ["H", 0.6667, 0.6667, 0.3235], ["H", 0.6667, 0.1667, 0.3235], ["H", 0.8333, 0.5, 0.3235], ["H", 0.0, 0.8333, 0.3235], ["H", 1.0, 0.3333, 0.3235], ["Ga", 0.9928, 0.4978, 0.0012], ["Ga", 0.1737, 0.8389, 0.9998], ["Ga", 0.9972, 0.9987, 0.0026], ["Ga", 0.1661, 0.3333, 0.9999], ["Ga", 0.3312, 0.6626, 0.001], ["Ga", 0.33, 0.177, 0.0001], ["Ga", 0.5091, 0.5022, 0.9984], ["Ga", 0.6598, 0.8331, 0.0004], ["Ga", 0.4995, 0.9996, 0.002], ["Ga", 0.6723, 0.3347, 0.9996], ["Ga", 0.8302, 0.6681, 0.9996], ["Ga", 0.839, 0.1608, 0.9972], ["N", 0.1649, 0.6659, 0.0121], ["N", 0.3365, 0.0099, 0.0127], ["N", 0.1627, 0.1673, 0.0143], ["N", 0.3382, 0.499, 0.012], ["N", 0.4934, 0.8316, 0.0149], ["N", 0.5048, 0.334, 0.0126], ["N", 0.6668, 0.6711, 0.0132], ["N", 0.8279, 0.9955, 0.0137], ["N", 0.6719, 0.1648, 0.0113], ["N", 0.8307, 0.5032, 0.0139], ["N", 0.0027, 0.8314, 0.0123], ["N", 0.9986, 0.332, 0.0124], ["Ga", 0.1665, 0.6666, 0.0522], ["Ga", 0.3338, 0.002, 0.0524], ["Ga", 0.1665, 0.1672, 0.053], ["Ga", 0.3347, 0.4997, 0.0519], ["Ga", 0.4995, 0.8329, 0.0534], ["Ga", 0.5011, 0.3337, 0.052], ["Ga", 0.6665, 0.6673, 0.0523], ["Ga", 0.8318, 0.9996, 0.0526], ["Ga", 0.6684, 0.1668, 0.0517], ["Ga", 0.8326, 0.5007, 0.0527], ["Ga", 1.0, 0.8322, 0.0522], ["Ga", 0.9995, 0.3323, 0.052], ["N", 0.0, 0.5, 0.0654], ["N", 0.1667, 0.8333, 0.0654], ["N", 0.0, 0.0, 0.0654], ["N", 0.1667, 0.3333, 0.0654], ["N", 0.3333, 0.6667, 0.0654], ["N", 0.3333, 0.1667, 0.0654], ["N", 0.5, 0.5, 0.0654], ["N", 0.6667, 0.8333, 0.0654], ["N", 0.5, 0.0, 0.0654], ["N", 0.6667, 0.3333, 0.0654], ["N", 0.8333, 0.6667, 0.0654], ["N", 0.8333, 0.1667, 0.0654], ["Ga", 0.0, 0.5, 0.105], ["Ga", 0.1667, 0.8333, 0.105], ["Ga", 0.0, 0.0, 0.105], ["Ga", 0.1667, 0.3333, 0.105], ["Ga", 0.3333, 0.6667, 0.105], ["Ga", 0.3333, 0.1667, 0.105], ["Ga", 0.5, 0.5, 0.105], ["Ga", 0.6667, 0.8333, 0.105], ["Ga", 0.5, 0.0, 0.105], ["Ga", 0.6667, 0.3333, 0.105], ["Ga", 0.8333, 0.6667, 0.105], ["Ga", 0.8333, 0.1667, 0.105], ["N", 0.1667, 0.6667, 0.1179], ["N", 0.3333, 1.0, 0.1179], ["N", 0.1667, 0.1667, 0.1179], ["N", 0.3333, 0.5, 0.1179], ["N", 0.5, 0.8333, 0.1179], ["N", 0.5, 0.3333, 0.1179], ["N", 0.6667, 0.6667, 0.1179], ["N", 0.8333, 1.0, 0.1179], ["N", 0.6667, 0.1667, 0.1179], ["N", 0.8333, 0.5, 0.1179], ["N", 0.0, 0.8333, 0.1179], ["N", 1.0, 0.3333, 0.1179], ["Ga", 0.1667, 0.6667, 0.1575], ["Ga", 0.3333, 1.0, 0.1575], ["Ga", 0.1667, 0.1667, 0.1575], ["Ga", 0.3333, 0.5, 0.1575], ["Ga", 0.5, 0.8333, 0.1575], ["Ga", 0.5, 0.3333, 0.1575], ["Ga", 0.6667, 0.6667, 0.1575], ["Ga", 0.8333, 1.0, 0.1575], ["Ga", 0.6667, 0.1667, 0.1575], ["Ga", 0.8333, 0.5, 0.1575], ["Ga", 0.0, 0.8333, 0.1575], ["Ga", 1.0, 0.3333, 0.1575], ["N", 0.0, 0.5, 0.1704], ["N", 0.1667, 0.8333, 0.1704], ["N", 0.0, 0.0, 0.1704], ["N", 0.1667, 0.3333, 0.1704], ["N", 0.3333, 0.6667, 0.1704], ["N", 0.3333, 0.1667, 0.1704], ["N", 0.5, 0.5, 0.1704], ["N", 0.6667, 0.8333, 0.1704], ["N", 0.5, 0.0, 0.1704], ["N", 0.6667, 0.3333, 0.1704], ["N", 0.8333, 0.6667, 0.1704], ["N", 0.8333, 0.1667, 0.1704], ["Ga", 0.0, 0.5, 0.2099], ["Ga", 0.1667, 0.8333, 0.2099], ["Ga", 0.0, 0.0, 0.2099], ["Ga", 0.1667, 0.3333, 0.2099], ["Ga", 0.3333, 0.6667, 0.2099], ["Ga", 0.3333, 0.1667, 0.2099], ["Ga", 0.5, 0.5, 0.2099], ["Ga", 0.6667, 0.8333, 0.2099], ["Ga", 0.5, 0.0, 0.2099], ["Ga", 0.6667, 0.3333, 0.2099], ["Ga", 0.8333, 0.6667, 0.2099], ["Ga", 0.8333, 0.1667, 0.2099], ["N", 0.1667, 0.6667, 0.2229], ["N", 0.3333, 1.0, 0.2229], ["N", 0.1667, 0.1667, 0.2229], ["N", 0.3333, 0.5, 0.2229], ["N", 0.5, 0.8333, 0.2229], ["N", 0.5, 0.3333, 0.2229], ["N", 0.6667, 0.6667, 0.2229], ["N", 0.8333, 1.0, 0.2229], ["N", 0.6667, 0.1667, 0.2229], ["N", 0.8333, 0.5, 0.2229], ["N", 0.0, 0.8333, 0.2229], ["N", 1.0, 0.3333, 0.2229], ["H", 0.3333, 1.0, 0.2435], ["H", 0.1667, 0.1667, 0.2435], ["H", 0.3333, 0.5, 0.2435], ["H", 0.5, 0.8333, 0.2435], ["H", 0.6667, 0.6667, 0.2435], ["H", 0.6667, 0.1667, 0.2435], ["H", 0.8333, 0.5, 0.2435], ["H", 0.0, 0.8333, 0.2435], ["H", 1.0, 0.3333, 0.2435], ["O", 0.7043, 0.5481, 0.8066], ["O", 0.8463, 0.581, 0.7461], ["O", 0.5206, 0.1768, 0.7921], ["O", 0.123, 0.3861, 0.9072], ["B", 0.7541, 0.0824, 0.7228], ["O", 0.1949, 0.1793, 0.6403], ["Ca", 0.4695, 0.8321, 0.6276], ["O", 0.9639, 0.4838, 0.9645], ["O", 0.9227, 0.0296, 0.9237], ["Ca", 0.1437, 0.9501, 0.6305], ["B", 0.1118, 0.7005, 0.849], ["Ca", 0.9321, 0.6321, 0.6916], ["O", 0.5033, 0.668, 0.8104], ["O", 0.6065, 0.2731, 0.6034], ["B", 0.8542, 0.0188, 0.818], ["Ca", 0.6738, 0.8186, 0.7104], ["B", 0.1806, 0.3946, 0.7609], ["Ca", 0.1048, 0.4056, 0.8578], ["B", 0.3433, 0.9615, 0.9519], ["O", 0.3186, 0.7153, 0.6649], ["O", 0.3221, 0.2373, 0.9652], ["O", 0.7067, 0.3398, 0.9629], ["B", 0.2628, 0.0951, 0.741], ["O", 0.2822, 0.4, 0.7767], ["O", 0.1248, 0.7125, 0.8214], ["B", 0.9882, 0.6547, 0.604], ["O", 0.0903, 0.3764, 0.6735], ["B", 0.8185, 0.1506, 0.8604], ["O", 0.4974, 0.4715, 0.8336], ["O", 0.9239, 0.8504, 0.6475], ["Ca", 0.1771, 0.8791, 0.7893], ["O", 0.9624, 0.8163, 0.7685], ["B", 0.697, 0.5386, 0.7474], ["O", 0.7238, 0.4339, 0.6943], ["O", 0.3861, 0.0989, 0.7326], ["O", 0.5608, 0.5047, 0.9629], ["O", 0.8329, 0.009, 0.7913], ["Ca", 0.9447, 0.979, 0.8773], ["O", 0.86, 0.6475, 0.6032], ["O", 0.8499, 0.1378, 0.8312], ["O", 0.04, 0.5097, 0.7066], ["B", 0.4736, 0.8169, 0.9622], ["Ca", 0.275, 0.6195, 0.7981], ["O", 0.7108, 0.4951, 0.8526], ["O", 0.3602, 0.1359, 0.6027], ["Ca", 0.497, 0.3001, 0.9326], ["O", 0.7172, 0.2429, 0.7638], ["O", 0.9886, 0.5097, 0.6595], ["O", 0.3032, 0.8079, 0.7686], ["O", 0.9823, 0.8029, 0.8917], ["B", 0.6587, 0.2305, 0.7886], ["Ca", 0.6206, 0.2512, 0.7214], ["B", 0.6384, 0.5057, 0.8316], ["O", 0.3506, 0.6899, 0.9628], ["O", 0.2338, 0.0916, 0.7682], ["O", 0.1161, 0.7219, 0.913], ["O", 0.8583, 0.2825, 0.8672], ["B", 0.4338, 0.7082, 0.6786], ["Ca", 0.8064, 0.3728, 0.6311], ["O", 0.9918, 0.53, 0.603], ["O", 0.8661, 0.9924, 0.6744], ["O", 0.5178, 0.5083, 0.6053], ["O", 0.0227, 0.5717, 0.8601], ["Ca", 0.7239, 0.7624, 0.7993], ["B", 0.4893, 0.1409, 0.6038], ["B", 0.8697, 0.2631, 0.8164], ["B", 0.6883, 0.5716, 0.9489], ["B", 0.0383, 0.461, 0.681], ["O", 0.1746, 0.3408, 0.9627], ["O", 0.5856, 0.4178, 0.7471], ["B", 0.6295, 0.3887, 0.6741], ["O", 0.1705, 0.0897, 0.7213], ["O", 0.6773, 0.8489, 0.6068], ["O", 0.8197, 0.2161, 0.7126], ["O", 0.8722, 0.9293, 0.8332], ["O", 0.5022, 0.2627, 0.6754], ["B", 0.2458, 0.2844, 0.9507], ["O", 0.867, 0.1328, 0.961], ["O", 0.8436, 0.2029, 0.6078], ["O", 0.3086, 0.5199, 0.8375], ["O", 0.9855, 0.9952, 0.9661], ["O", 0.3103, 0.9197, 0.653], ["B", 0.1656, 0.2901, 0.9029], ["B", 0.095, 0.7801, 0.8906], ["B", 0.922, 0.0519, 0.9502], ["O", 0.316, 0.6577, 0.6042], ["O", 0.4968, 0.0218, 0.6022], ["O", 0.8334, 0.0222, 0.7301], ["B", 0.8821, 0.8762, 0.6725], ["O", 0.0476, 0.0613, 0.6032], ["Ca", 0.1623, 0.4997, 0.6327], ["O", 0.1617, 0.5113, 0.7598], ["Ca", 0.4317, 0.3259, 0.7842], ["O", 0.7471, 0.2639, 0.8116], ["O", 0.2096, 0.8774, 0.9629], ["Ca", 0.8709, 0.2034, 0.9115], ["O", 0.3857, 0.0626, 0.9348], ["O", 0.6883, 0.5317, 0.9234], ["O", 0.6629, 0.4621, 0.6498], ["O", 0.0817, 0.2801, 0.7463], ["O", 0.85, 0.39, 0.9237], ["O", 0.9944, 0.3725, 0.8131], ["O", 0.6103, 0.0027, 0.7234], ["Ca", 0.8802, 0.5083, 0.8228], ["Ca", 0.6881, 0.6689, 0.6325], ["Ca", 0.0204, 0.1881, 0.7022], ["O", 0.541, 0.7301, 0.6618], ["Ca", 0.9387, 0.3779, 0.7452], ["O", 0.7209, 0.6793, 0.7519], ["B", 0.1431, 0.1896, 0.6163], ["O", 0.1104, 0.7805, 0.6016], ["O", 0.7775, 0.0424, 0.8766], ["O", 0.4571, 0.9388, 0.9641], ["B", 0.4367, 0.5561, 0.8276], ["Ca", 0.4392, 0.3314, 0.6331], ["O", 0.1777, 0.3167, 0.6047], ["O", 0.8435, 0.7804, 0.6927], ["Ca", 0.1457, 0.5583, 0.9332], ["O", 0.2562, 0.2783, 0.9228], ["B", 0.272, 0.8134, 0.6712], ["B", 0.8376, 0.4046, 0.9503], ["Ca", 0.0087, 0.8409, 0.937], ["Ca", 0.492, 0.0042, 0.7606], ["O", 0.8138, 0.6685, 0.9622], ["B", 0.8629, 0.7098, 0.7556], ["O", 0.2012, 0.8072, 0.6939], ["O", 0.4312, 0.6932, 0.7053], ["Ca", 0.2472, 0.6811, 0.7286], ["O", 0.1727, 0.8136, 0.8665], ["O", 0.1209, 0.2091, 0.8808], ["Ca", 0.3078, 0.0626, 0.6904], ["Ca", 0.8344, 0.5292, 0.89], ["Ca", 0.0056, 0.059, 0.7602], ["Ca", 0.8549, 0.0267, 0.6298], ["O", 0.6027, 0.835, 0.965]]}, "definitions": "The barrier for holes is the channel's valence edge less the insulator's, and that for electrons is the insulator's conduction edge less the channel's. By our own rule, the glass's valence edge passes over one filled level for every 20 anions, which in oxides usually puts it 0.2 to 0.7 eV under the highest, and with nitrogen can put it further. Its conduction edge passes over up to as many empty levels that are spread over fewer than ten atoms.", "run_times": ["r²SCAN and HSE06 on the channel's crystal (4 atoms): 11 s on 16 vCPUs (Intel Xeon).", "melt, quench and vibrations of the glass with PET-MAD, 6 runs (126 atoms): 2,785 to 2,914 s each on 4 vCPUs (AMD EPYC).", "r²SCAN relaxation of the glass in the DFT code, 6 runs (126 atoms): 351 to 1,269 s each on 16 vCPUs (AMD EPYC).", "levels of the glass in the DFT code, once with HSE06 and twice with dielectric-dependent PBE0, 6 runs (126 atoms): 346 to 601 s each on 16 vCPUs (AMD EPYC, Intel Xeon).", "melt and quench of the insulator on the channel with PET-MAD, 10 runs (303 atoms): 808 to 1,700 s each on 16 vCPUs (AMD EPYC, Intel Xeon).", "r²SCAN relaxation of the stack in the DFT code, 10 runs (393 atoms): 502 to 1,156 s each on 16 vCPUs (AMD EPYC, Intel Xeon)."]}